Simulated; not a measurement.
{"formula": "LaNiSiH", "space_group": "P4/nmm", "property": "orbital make-up of the electronic states", "method": {"name": "r²SCAN, with Löwdin's projections of the states", "program": "our DFT code", "known_error": "In our tests on 61 crystals, our DFT code and VASP agreed within 0.05 eV on a centre and 1 point on a share nine times in ten, but another choice of orbitals often changes a share by 10 to 60% of itself, and typically moves a centre by 0.1 eV, or by 0.3 for an early metal's d and 0.7 for a metal's p."}, "notes": ["Our DFT code projects the states on free atoms' orbitals, made orthogonal by Löwdin's method, and our own script averages over energy, so counts and shares are approximate.", "A shell's centre is the mean energy of the middle 80% of its filled states, over all its element's atoms, and its marks are the means around their 10% and 90% points. Its count includes its share of the bonds, so a formally empty shell has one too.", "Energies are from the Fermi level, and states are counted down to −12 eV, or −17 for La 5d and Si 3p. A shell may have gaps between its marks, so its centre is a mean and needn't be a level. Weight in a distant band can pull a mark far out, and the centre too.", "Densities of states are of both spins, and are converged to about 5%, except beside narrow peaks and in dips. Those at the Fermi level are averaged over about 0.1 eV, so beside a steep edge they take in its tail.", "The rest of the states lies in shells that aren't named, such as most elements' outer s, or in no orbital, as between the atoms. Most metals' empty p shells aren't projected on, so their neighbours' counts and shares take in part of that weight.", "The d shell of La is wide enough to take in part of the neighbours' states, so its weight in the filled states and at the Fermi level can be too high.", "The f shell of La is empty in the free atom, so its count is mixed in from other states, and its weight in the filled states and at the Fermi level depends much on the projection."], "values": {"filled_shells": {"La 5d": {"electrons_per_atom": 2.1, "centre_eV": -2.81, "lower_mark_eV": -6.4, "upper_mark_eV": -0.3}, "La 4f": {"electrons_per_atom": 0.2, "centre_eV": -2.16, "lower_mark_eV": -4.6, "upper_mark_eV": -0.2}, "Ni 3d": {"electrons_per_atom": 8.9, "centre_eV": -2.34, "lower_mark_eV": -3.7, "upper_mark_eV": -1.0}, "Si 3p": {"electrons_per_atom": 3.0, "centre_eV": -3.0, "lower_mark_eV": -5.4, "upper_mark_eV": -0.7}, "H 1s": {"electrons_per_atom": 1.1, "centre_eV": -4.07, "lower_mark_eV": -5.0, "upper_mark_eV": -2.7}}, "states_at_the_fermi_level_per_eV_per_atom": 0.55, "mean_states_per_eV_per_atom_in_ranges_from_the_fermi_level": {"−1.5 to 0 eV": 0.48, "−0.3 to 0 eV": 0.55, "0 to 0.3 eV": 0.48, "0 to 1.5 eV": 0.34}, "shares_at_the_fermi_level_percent": {"La 5d": 38, "Ni 3d": 29, "Si 3p": 20, "La 4f": 5, "H 1s": 1, "the rest": 7}, "states_at_the_fermi_level_per_eV_per_atom_of_its_element": {"La 5d": 0.83, "La 4f": 0.1, "Ni 3d": 0.65, "Si 3p": 0.45, "H 1s": 0.024}}, "structure": {"origin_choice": 2, "cell": {"a": 4.021, "c": 7.969}, "sites": [["La", "2c", 0.25, 0.25, 0.3224], ["Ni", "2a", 0.75, 0.25, 0], ["Si", "2c", 0.25, 0.25, 0.8624], ["H", "2b", 0.75, 0.25, 0.5]], "relaxed_in": "r²SCAN", "starting_structure": "a calculated one, made by putting other elements into a structure from the Materials Project or the Crystallography Open Database and relaxing it with the learned potential PET-OMat"}, "ground_state": {"method": "r²SCAN", "program": "our DFT code", "energy_above_hull_meV_per_atom": 0, "magnetic_order": "none"}, "notes_on_the_results": {"notes": ["Within 1.5 eV of the Fermi level the density of states, per eV and atom and averaged over about 0.1 eV, is highest (0.72) at −0.55 eV. It stays above half of that from −0.83 to +0.78 eV. Within 1.5 eV of the Fermi level it is lowest (0.18) at +1.25 eV."]}, "run_times": {"this_property": ["Our DFT code, r²SCAN single point with density of states (8 atoms, 405 k-points, 2,304-point k-mesh for the density of states): 13 s on 16 vCPUs (Intel Xeon)."]}}